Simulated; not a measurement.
{"formula": "C2H2N10Rb2", "space_group": "P2_1/c", "property": "band gap", "method": {"name": "HSE06, without phonons or spin–orbit coupling, but for the values that name the coupling", "program": "dft", "known_error": "In our tests on crystals other than halides to which it gave 4 to 6 eV, HSE06 missed 14 measured band gaps by 0.4 eV on average, nearly always too narrow, and 28 edges of absorption by as much, either way."}, "notes": ["Coordinates of k are in the reciprocal axes of the conventional cell."], "structure": {"cell": {"a": 6.319, "b": 20.601, "c": 7.341, "beta": 122.3}, "sites": [["Rb", "4e", 0.0879, 0.0737, 0.3314], ["Rb", "4e", 0.1943, 0.6318, 0.7864], ["C", "4e", 0.4017, 0.2189, 0.1784], ["C", "4e", 0.4719, 0.0729, 0.1253], ["N", "4e", 0.0529, 0.2452, 0.1337], ["N", "4e", 0.1748, 0.2015, 0.6492], ["N", "4e", 0.1924, 0.1933, 0.1521], ["N", "4e", 0.2678, 0.0393, 0.9847], ["N", "4e", 0.2826, 0.5149, 0.593], ["N", "4e", 0.3923, 0.5429, 0.1843], ["N", "4e", 0.3946, 0.6822, 0.287], ["N", "4e", 0.3977, 0.2164, 0.6765], ["N", "4e", 0.4572, 0.6292, 0.4313], ["N", "4e", 0.481, 0.5127, 0.7877], ["H", "4e", 0.2627, 0.7099, 0.2892], ["H", "4e", 0.4125, 0.1421, 0.9139]], "relaxed_in": "r²SCAN+rVV10", "starting_structure": "a measured one from the Crystallography Open Database"}, "values": {"band_gap_eV": 5.63, "gap_type": "indirect", "valence_top_at": "zone-boundary point k = (0.5, 0, 0)", "conduction_bottom_at": "Γ", "least_direct_gap_eV": 5.67, "least_direct_gap_at": "zone-boundary point k = (0.5, 0, 0)", "band_gap_with_spin_orbit_eV": 5.63}, "ground_state": {"method": "r²SCAN+rVV10", "program": "dft", "energy_above_hull_meV_per_atom": 183, "band_gap_eV": 4.53, "magnetic_order": "none"}, "notes_on_the_results": {"notes": ["Spin–orbit coupling doesn't change the gap in r²SCAN on this structure, and so is taken not to change HSE06's."]}, "run_times": {"this_property": ["HSE06 single point with band energies (64 atoms, 9 k-points, bands at 9 k-points): 31 s on 32 vCPUs (AMD EPYC).", "r²SCAN single point, 2 runs (64 atoms): 11 s (12 k-points) and 23 s (60 k-points) on 16 vCPUs (AMD EPYC).", "r²SCAN single point with band energies, 3 runs (64 atoms, 12 k-points): from 11 s (bands at 10 k-points) to 31 s (bands at 48 k-points) on 16 vCPUs (AMD EPYC), summing to 72 s.", "r²SCAN+SOC single point with band energies (64 atoms, 12 k-points, with a search for the band edges over many further k-points): 44 s on 16 vCPUs (AMD EPYC).", "Together these used 57 vCPU-minutes.", "Of these, the runs added for a study of the band edges with spin–orbit coupling (methods run: r²SCAN, r²SCAN+SOC) used 40 vCPU-minutes.", "A calculation may also rest on runs that weren't added for it."]}}